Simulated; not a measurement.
{"material": "Cu(001) on RuB₂(210) (ruthenium diboride structure)", "family": "metal films on borides", "design": {"metal": "Cu(001)", "substrate": "RuB2(210)"}, "interface": "Cu(001) on RuB₂(210) (ruthenium diboride structure)", "metal_structure": "fcc", "model": "A clean film on a clean face, at 0 K. It is strained to a common cell with at least six of its atoms to a layer, and never to a smaller one or a multiple of that, even where the two lattices match, so it usually meets the face at many different sites. The work of adhesion is the work to part them, or twice the metal's surface energy if that is less. The contact angle follows from it by the Young–Dupré equation.", "method": "r²SCAN+rVV10 with PAW at 450 eV, in the DFT code. The learned potential PET-MAD searched for the face's reconstruction and the film's placing, and DFT relaxed the lowest that it found, with the ceramic's lower half held and the film's outer layers rigid. There is no dipole correction. Each material's crystal and surface energy, and an insulator's band edges, were calculated once beforehand, and aren't among this design's timed runs.", "check_against_measurements": {"summary": "The work of adhesion was compared with published wetting, mostly read at second hand (Samsonov 1973, Passerone 2006 and 2007, and others). Nearly all is of liquid drops, whose works were divided by 0.78, the median ratio of the liquids' measured tensions to the calculated surface energies. On 18 pairs, changes were 1.21 J/m² off, against 1.36 for predicting none. All 18 were calculated to wet fully, though 13 were measured at over 90°, perhaps on oxidised faces. Each value is then twice the metal's surface energy, whatever the substrate. With one disputed pair, Cu on TiB₂, the method is no better than predicting no change. The height is unchecked. Those pairs are all on TiB₂, ZrB₂ and HfB₂, so the other borides are unchecked, as are films of Sb, Bi and compounds.", "properties": {"work of adhesion": {"bar": "missed, with an error in a change of 1.21 J/m² where at most 0.45 was allowed, and 55% of signs right where 80% were needed", "least_change_taken_as_resolved": "1.3 J/m²"}}}, "work_of_adhesion_J_per_m2": 3.14, "work_to_part_J_per_m2": 3.14, "work_to_part_before_sides_relax_J_per_m2": 4.04, "work_to_part_by_PET_MAD_J_per_m2": 2.76, "given_back_as_sides_relax_J_per_m2": {"film": 0.65, "ceramic": 0.25}, "contact_angle_degrees": 56, "metal_surface_energy_J_per_m2": 2.02, "ceramic_surface_energy_mean_of_both_faces_J_per_m2": 2.87, "first_layer_above_highest_ceramic_atom_angstrom": 1.13, "first_layer_to_nearest_ceramic_atom": {"Cu–B": {"least_angstrom": 1.99, "mean_angstrom": 2.17, "film_atoms": 12, "film_atoms_near_the_least": 10, "near_means_within_angstrom": 0.35}, "Cu–Ru": {"least_angstrom": 2.4, "mean_angstrom": 2.67, "film_atoms": 12, "film_atoms_near_the_least": 8, "near_means_within_angstrom": 0.35}}, "in_the_top_angstrom_of_a_cell_of_the_bare_face": "4 B and 2 Ru", "area_angstrom2": 78.3, "film_principal_strains": [0.0575, -0.027], "angle_as_laid_between_film_shortest_in_plane_bond_and_face_shortest_repeat_degrees": 19.0, "k_mesh": [4, 3, 1], "crystals": ["RuB₂ is indexed in Pmmn, with a = 2.862 Å, b = 4.634 Å, c = 4.035 Å, as DFT relaxed it. It started from the Crystallography Open Database's entry 1510818, which PET-MAD relaxed first."], "structure_relaxed_by_PET_MAD": {"cell_angstrom": [[0.0, -8.07, 0.0], [9.7, -4.035, 0.0], [0.0, 0.0, 25.512]], "elements": ["B", "B", "Ru", "Ru", "B", "B", "B", "B", "Ru", "Ru", "B", "B", "B", "B", "Ru", "Ru", "B", "B", "B", "B", "Ru", "Ru", "B", "B", "B", "B", "Ru", "Ru", "B", "B", "B", "B", "Ru", "Ru", "B", "B", "B", "B", "Ru", "Ru", "B", "B", "B", "B", "Ru", "Ru", "B", "B", "B", "B", "Ru", "Ru", "B", "B", "B", "B", "Ru", "Ru", "B", "B", "B", "B", "Ru", "Ru", "B", "B", "B", "B", "Ru", "Ru", "B", "B", "Cu", "Cu", "Cu", "Cu", "Cu", "Cu", "Cu", "Cu", "Cu", "Cu", "Cu", "Cu", "Cu", "Cu", "Cu", "Cu", "Cu", "Cu", "Cu", "Cu", "Cu", "Cu", "Cu", "Cu", "Cu", "Cu", "Cu", "Cu", "Cu", "Cu", "Cu", "Cu", "Cu", "Cu", "Cu", "Cu", "Cu", "Cu", "Cu", "Cu", "Cu", "Cu", "Cu", "Cu", "Cu", "Cu", "Cu", "Cu"], "positions_angstrom": [[1.713, -6.57, 5.5], [1.713, -2.535, 5.5], [0.924, -4.585, 5.869], [0.924, -0.55, 5.869], [0.07, -2.523, 5.984], [0.07, -6.558, 5.984], [4.366, -5.461, 6.213], [4.366, -9.496, 6.213], [3.464, -7.429, 6.396], [3.464, -3.394, 6.396], [2.662, -5.455, 6.495], [2.662, -1.42, 6.495], [6.955, -6.593, 6.889], [6.955, -10.628, 6.889], [6.075, -4.629, 7.104], [6.075, -8.664, 7.104], [5.254, -6.606, 7.191], [5.254, -2.571, 7.191], [9.6, -5.469, 7.428], [9.6, -9.504, 7.428], [8.696, -7.451, 7.597], [8.696, -11.486, 7.597], [7.873, -5.467, 7.948], [7.873, -9.502, 7.948], [2.563, -6.598, 8.132], [2.563, -2.563, 8.132], [1.707, -4.637, 8.489], [1.707, -8.672, 8.489], [0.822, -6.591, 8.654], [0.822, -2.556, 8.654], [5.193, -5.498, 8.816], [5.193, -9.532, 8.816], [4.325, -7.454, 9.084], [4.325, -3.419, 9.084], [3.458, -5.498, 9.351], [3.458, -1.463, 9.351], [7.829, -6.607, 9.499], [7.829, -10.642, 9.499], [6.962, -4.657, 9.804], [6.966, -8.692, 9.833], [6.084, -6.618, 10.063], [6.088, -2.573, 10.071], [0.765, -5.508, 10.179], [0.785, -1.474, 10.194], [9.59, -7.474, 10.381], [9.573, -11.499, 10.363], [8.741, -5.522, 10.697], [8.724, -9.543, 10.733], [3.447, -6.618, 10.907], [3.456, -2.578, 10.908], [2.564, -4.647, 11.144], [2.61, -8.702, 11.193], [1.702, -6.622, 11.364], [1.693, -2.591, 11.411], [6.05, -5.541, 11.637], [6.054, -9.575, 11.668], [5.178, -7.496, 11.842], [5.186, -3.473, 11.84], [4.302, -5.493, 12.08], [4.316, -9.577, 12.212], [8.631, -6.658, 12.257], [8.664, -10.671, 12.265], [7.834, -4.663, 12.446], [7.82, -8.704, 12.541], [6.882, -6.631, 12.836], [6.93, -10.708, 12.881], [1.628, -5.55, 12.898], [1.649, -1.543, 12.914], [0.767, -7.573, 12.935], [0.697, -3.494, 13.058], [9.591, -5.533, 13.265], [9.646, -9.636, 13.384], [12.268, -18.491, 14.621], [12.866, -16.426, 13.617], [10.77, -13.437, 14.906], [9.81, -19.057, 15.166], [15.496, -19.595, 14.476], [15.106, -17.228, 14.086], [14.32, -14.701, 14.354], [13.067, -20.733, 13.88], [9.003, -16.738, 15.006], [17.86, -18.454, 14.618], [17.151, -15.993, 14.813], [16.471, -21.782, 14.739], [11.631, -19.895, 16.497], [10.884, -17.355, 16.468], [9.92, -15.083, 16.476], [9.001, -12.807, 16.523], [14.659, -21.139, 16.328], [13.956, -18.832, 16.356], [13.282, -16.522, 16.131], [12.476, -14.227, 16.354], [17.859, -22.465, 16.626], [17.025, -20.06, 16.496], [16.228, -17.758, 16.378], [15.475, -15.396, 16.453], [12.301, -18.12, 18.232], [11.492, -15.767, 18.232], [10.684, -13.413, 18.232], [9.876, -19.129, 18.232], [15.534, -19.465, 18.232], [14.726, -17.112, 18.232], [13.917, -14.758, 18.232], [13.109, -20.474, 18.232], [9.067, -16.776, 18.232], [17.959, -18.457, 18.232], [17.151, -16.103, 18.232], [16.342, -21.819, 18.232], [11.492, -19.802, 20.012], [10.684, -17.448, 20.012], [9.876, -15.094, 20.012], [9.067, -12.741, 20.012], [14.726, -21.147, 20.012], [13.917, -18.793, 20.012], [13.109, -16.439, 20.012], [12.301, -14.086, 20.012], [17.959, -22.492, 20.012], [17.151, -20.138, 20.012], [16.342, -17.784, 20.012], [15.534, -15.431, 20.012]]}, "structure_relaxed_by_DFT": {"cell_angstrom": [[0.0, -8.07, 0.0], [9.7, -4.035, 0.0], [0.0, 0.0, 25.512]], "elements": ["B", "B", "Ru", "Ru", "B", "B", "B", "B", "Ru", "Ru", "B", "B", "B", "B", "Ru", "Ru", "B", "B", "B", "B", "Ru", "Ru", "B", "B", "B", "B", "Ru", "Ru", "B", "B", "B", "B", "Ru", "Ru", "B", "B", "B", "B", "Ru", "Ru", "B", "B", "B", "B", "Ru", "Ru", "B", "B", "B", "B", "Ru", "Ru", "B", "B", "B", "B", "Ru", "Ru", "B", "B", "B", "B", "Ru", "Ru", "B", "B", "B", "B", "Ru", "Ru", "B", "B", "Cu", "Cu", "Cu", "Cu", "Cu", "Cu", "Cu", "Cu", "Cu", "Cu", "Cu", "Cu", "Cu", "Cu", "Cu", "Cu", "Cu", "Cu", "Cu", "Cu", "Cu", "Cu", "Cu", "Cu", "Cu", "Cu", "Cu", "Cu", "Cu", "Cu", "Cu", "Cu", "Cu", "Cu", "Cu", "Cu", "Cu", "Cu", "Cu", "Cu", "Cu", "Cu", "Cu", "Cu", "Cu", "Cu", "Cu", "Cu"], "positions_angstrom": [[1.713, -6.57, 5.5], [1.713, -2.535, 5.5], [0.924, -4.585, 5.869], [0.924, -0.55, 5.869], [0.07, -2.523, 5.984], [0.07, -6.558, 5.984], [4.366, -5.461, 6.213], [4.366, -9.496, 6.213], [3.464, -7.429, 6.396], [3.464, -3.394, 6.396], [2.662, -5.455, 6.495], [2.662, -1.42, 6.495], [6.955, -6.593, 6.889], [6.955, -10.628, 6.889], [6.075, -4.629, 7.104], [6.075, -8.664, 7.104], [5.254, -6.606, 7.191], [5.254, -2.571, 7.191], [9.6, -5.469, 7.428], [9.6, -9.504, 7.428], [8.696, -7.451, 7.597], [8.696, -11.486, 7.597], [7.873, -5.467, 7.948], [7.873, -9.502, 7.948], [2.563, -6.598, 8.132], [2.563, -2.563, 8.132], [1.707, -4.637, 8.489], [1.707, -8.672, 8.489], [0.822, -6.591, 8.654], [0.822, -2.556, 8.654], [5.193, -5.498, 8.816], [5.193, -9.532, 8.816], [4.325, -7.454, 9.084], [4.325, -3.419, 9.084], [3.458, -5.498, 9.351], [3.458, -1.463, 9.351], [7.829, -6.607, 9.499], [7.829, -10.642, 9.499], [6.96, -4.646, 9.78], [6.971, -8.681, 9.803], [6.087, -6.606, 10.054], [6.093, -2.561, 10.062], [0.774, -5.516, 10.18], [0.795, -1.476, 10.197], [9.593, -7.477, 10.393], [9.577, -11.504, 10.371], [8.744, -5.519, 10.684], [8.728, -9.544, 10.724], [3.464, -6.602, 10.911], [3.472, -2.57, 10.907], [2.56, -4.641, 11.133], [2.619, -8.692, 11.19], [1.717, -6.618, 11.359], [1.709, -2.583, 11.404], [6.048, -5.516, 11.628], [6.055, -9.558, 11.657], [5.207, -7.483, 11.81], [5.214, -3.457, 11.833], [4.309, -5.492, 12.139], [4.326, -9.576, 12.241], [8.626, -6.642, 12.246], [8.672, -10.67, 12.259], [7.848, -4.641, 12.41], [7.854, -8.692, 12.494], [6.883, -6.607, 12.825], [6.941, -10.675, 12.853], [1.645, -5.536, 12.904], [1.654, -1.542, 12.917], [0.785, -7.545, 12.936], [0.706, -3.485, 13.032], [9.592, -5.524, 13.262], [9.66, -9.635, 13.384], [12.313, -18.438, 14.618], [12.875, -16.36, 13.577], [10.767, -13.412, 14.903], [9.827, -19.022, 15.16], [15.498, -19.569, 14.44], [15.063, -17.176, 14.186], [14.323, -14.652, 14.34], [13.041, -20.714, 13.883], [9.004, -16.687, 14.97], [17.846, -18.421, 14.616], [17.178, -15.975, 14.785], [16.489, -21.753, 14.709], [11.646, -19.861, 16.457], [10.869, -17.332, 16.446], [9.914, -15.058, 16.446], [9.011, -12.776, 16.496], [14.658, -21.124, 16.289], [13.989, -18.802, 16.34], [13.258, -16.504, 16.127], [12.476, -14.194, 16.324], [17.863, -22.438, 16.587], [17.019, -20.046, 16.452], [16.269, -17.733, 16.374], [15.486, -15.383, 16.407], [12.307, -18.103, 18.174], [11.498, -15.75, 18.174], [10.69, -13.396, 18.174], [9.882, -19.112, 18.174], [15.54, -19.448, 18.174], [14.732, -17.095, 18.174], [13.923, -14.741, 18.174], [13.115, -20.457, 18.174], [9.073, -16.758, 18.174], [17.965, -18.44, 18.174], [17.157, -16.086, 18.174], [16.348, -21.802, 18.174], [11.498, -19.784, 19.955], [10.69, -17.431, 19.955], [9.882, -15.077, 19.955], [9.073, -12.724, 19.955], [14.732, -21.13, 19.955], [13.923, -18.776, 19.955], [13.115, -16.422, 19.955], [12.307, -14.069, 19.955], [17.965, -22.474, 19.955], [17.157, -20.121, 19.955], [16.348, -17.767, 19.955], [15.54, -15.414, 19.955]]}, "run_times": ["search of a film's placings with PET-MAD (120 atoms): 160 s on 16 vCPUs (AMD EPYC).", "r²SCAN+rVV10 relaxation of a slab, 5 runs (48 to 120 atoms): 81 to 1,434 s each on 16 vCPUs (Intel Xeon)."]}